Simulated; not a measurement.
{"material": "amorphous Si₅₀B₂₂Zn₁₈Al₁₀ oxide", "nominal_atomic_percent": {"Al": 3.76, "B": 8.27, "O": 62.41, "Si": 18.8, "Zn": 6.77}, "how_its_cells_were_made": "The learned potential PET-MAD-S 1.6 cooled 6 melts of about 100 atoms (starting temperature 4200 to 4500 K) at 120 K/ps, with its pressure corrected to DFT's, to 45% of their starting temperature, and then to 300 K in a few ps. VASP, in r²SCAN+rVV10 without spin, then relaxed each glass's atoms and volume at 0 K. Springs kept the hot anions from pairing. So fast a quench leaves more disorder than a real glass has, and the composition may really crystallise or unmix.", "cell": "Number 3 of 6. One cell's values scatter about the glass's.", "atoms_in_the_cell": {"Al": 3, "B": 9, "O": 63, "Si": 19, "Zn": 7}, "structure": {"method": "A learned potential's quench, last relaxed in r²SCAN+rVV10 by our DFT code.", "cubic_cell_side_angstrom": 11.567, "positions_angstrom": {"Al": [[7.45, 8.11, 0.25], [10.4, 3.73, 1.06], [6.98, 6.45, 4.3]], "B": [[2.69, 2.31, 10.34], [4.94, 8.84, 0.56], [8.82, 7.27, 5.87], [4.26, 7.51, 3.58], [5.18, 0.03, 1.99], [6.01, 3.46, 1.97], [4.79, 11.07, 11.17], [1.93, 8.64, 8.84], [0.64, 11.3, 1.67]], "O": [[6.72, 2.37, 1.59], [7.39, 6.36, 8.59], [0.16, 10.13, 1.09], [10.74, 11.27, 5.2], [7.59, 8.72, 10.21], [4.54, 11.52, 9.94], [8.17, 9.6, 0.92], [5.81, 2.07, 8.04], [1.79, 1.45, 9.85], [5.12, 6.9, 9.9], [4.91, 3.37, 2.79], [8.48, 0.46, 1.85], [9.83, 6.56, 9.51], [4.59, 0.21, 0.76], [6.34, 4.73, 1.48], [7.48, 7.2, 5.76], [10.73, 7.92, 11.51], [2.51, 5.86, 6.59], [5.4, 9.81, 11.32], [3.08, 5.51, 9.13], [1.53, 9.89, 4.53], [5.81, 7.81, 0.91], [8.7, 8.59, 8.0], [4.98, 6.18, 7.41], [3.92, 3.78, 7.23], [3.27, 6.4, 0.16], [3.81, 2.05, 4.92], [9.17, 2.65, 0.46], [8.71, 2.4, 4.11], [1.34, 0.6, 0.92], [2.71, 8.09, 9.9], [3.72, 10.93, 5.53], [6.05, 8.57, 8.08], [10.58, 5.19, 0.1], [0.67, 7.22, 5.44], [7.96, 7.28, 2.97], [1.86, 9.93, 8.61], [7.46, 10.86, 8.83], [1.27, 7.69, 8.07], [3.34, 1.23, 7.37], [8.47, 9.86, 3.47], [10.42, 8.28, 2.52], [5.35, 6.79, 3.85], [0.31, 2.99, 1.46], [3.93, 8.77, 3.96], [9.6, 7.88, 4.93], [0.39, 0.03, 2.98], [6.2, 10.7, 2.23], [8.44, 6.67, 0.26], [4.72, 0.73, 3.03], [7.38, 0.89, 11.08], [10.16, 4.39, 5.08], [9.54, 4.4, 2.5], [1.23, 7.76, 1.49], [3.79, 2.74, 9.61], [7.63, 4.85, 4.09], [1.56, 0.79, 5.34], [3.63, 8.87, 0.98], [3.46, 6.84, 2.59], [2.91, 8.44, 6.25], [2.54, 2.26, 2.62], [2.61, 2.8, 0.07], [9.5, 6.55, 6.86]], "Si": [[7.39, 9.27, 8.68], [5.89, 6.99, 8.45], [7.81, 10.59, 2.18], [3.62, 5.3, 7.59], [1.66, 2.18, 1.24], [8.87, 6.98, 8.31], [2.77, 7.53, 1.26], [9.02, 3.97, 4.04], [3.11, 0.86, 5.8], [11.4, 8.57, 1.26], [9.12, 8.35, 3.45], [1.77, 7.32, 6.57], [3.97, 2.13, 3.31], [9.95, 6.53, 11.12], [7.98, 1.68, 0.82], [3.5, 6.71, 10.11], [4.27, 2.44, 8.08], [0.64, 11.26, 4.55], [3.02, 9.54, 5.09]], "Zn": [[8.13, 5.51, 1.83], [7.97, 10.69, 10.79], [9.72, 1.05, 4.64], [5.02, 6.02, 1.6], [6.28, 0.8, 9.27], [2.6, 11.51, 9.16], [11.1, 5.86, 5.38]]}}, "density": {"method": "The volume that VASP's r²SCAN+rVV10 gave after the learned potential's quench.", "known_error": "It was 4% from the measured density (root mean square) in 45 oxide glasses and dense films.", "caution": "Some of these results are doubtful; see the notes after them.", "g_per_cm3": 2.34, "notes_on_the_results": {"caution": ["In this cell, 10% of the volume lies over 2.2 Å from any atom, where another cell of this glass has 3%. Such holes can put the density, the conductivity and the dielectric constants far under a dense film's."]}}, "thermal_conductivity": {"method": "Calculated by the harmonic theory of Allen and Feldman, in r²SCAN+rVV10 without spin, by our plane-wave PAW DFT code. That relaxed the cell's atoms again at its volume, to 0.003 eV/Å, and found its force constants by perturbation theory, at 500 eV and Γ. They were interpolated to 4×4×4 wavevectors, with the long-ranged forces of the Born charges. A mode's diffusivity sums its couplings to the others by the heat flux, and we gave that sum's delta function a Gaussian's standard deviation of 1.5 meV, which is four spacings of the lower half of the modes. The modes have Bose–Einstein statistics, and the structure is frozen at every temperature. Anharmonicity, the long free paths of sound waves, any electrons' heat and a film's interfaces are left out.", "known_error": "It usually reads low, and it failed its check on films. For about 55 bulk oxide glasses at room temperature, it gave a median 0.8 of the measured value, and 0.65 to 1.1 for eight in ten. About a quarter of those were measured as diffusivities, which we multiplied by our own heat capacities. For 19 oxide and nitride films the median was 0.8 too, but that range was 0.5 to 1.6, and it predicted the changes between one laboratory's films no better than assuming none. In–Zn and In–Ga–Zn oxides read 0.45 to 0.75, and no oxide of Hf or Zr could be checked. Other temperatures are nearly unchecked, and the cold values can be much lower still, as Si₃N₄'s was at 100 K.", "at_300_k_w_per_m_k": 0.589, "along_x_y_and_z_at_300_k_w_per_m_k": [0.596, 0.632, 0.537], "by_temperature_w_per_m_k": {"100 K": 0.315, "150 K": 0.418, "200 K": 0.491, "250 K": 0.546, "300 K": 0.589, "400 K": 0.648, "500 K": 0.686, "600 K": 0.712}}, "dielectric_response": {"method": "Perturbation theory in r²SCAN+rVV10 by our DFT code, on a shifted 2×2×2 mesh, with the ions' part from the harmonic modes at Γ. One soft mode can dominate that part in a cell.", "known_error": "These weren't themselves checked against measurements. In 356 oxide cells both constants were a median 2% above those of a method in VASP, whose static constant erred by about 25% against measured oxides. That one was 1.6 to 1.8 times too high for five of nine films with much La or Zr, and only 0.4 to 0.6 of the four highest measured constants, those of Nb₂O₅, SrTa₂O₆, LaLuO₃ and a bismuth borate.", "electronic_dielectric_constant": 2.17, "static_dielectric_constant": 4.43, "mean_born_charges_e": {"Al": 2.66, "B": 2.09, "O": -1.57, "Si": 3.11, "Zn": 1.83}}, "run_times": ["r²SCAN+rVV10 relaxation, perturbation theory with a field and Allen–Feldman sums in our DFT code (101 atoms): 463 s on 16 vCPUs (AMD EPYC)."]}